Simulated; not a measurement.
{"formula": "Ba3Au3Zn8", "space_group": "C2/m", "property": "plasma frequency and Fermi velocity", "method": {"name": "r²SCAN", "program": "The DFT code and BoltzTraP2 26.3.1", "known_error": "In our tests on 28 metals, its plasma frequencies missed the measured ones by 13% in the median and were mostly too high, most of all in the magnets Fe and FeSn, at 1.7 and 2.6 times the measured."}, "notes": ["BoltzTraP2 interpolated the bands from 1412 irreducible k-points. The sums over the Fermi surface are at 300 K, without spin–orbit coupling. The plasma frequency is Drude's, unscreened. All electrons are taken to have one mean free path λ, which isn't calculated. Correlations that make electrons heavier are left out."], "values": {"plasma_frequency_eV": 3.51, "rms_fermi_velocity_1e5_m_per_s": 5.56, "resistivity_times_mean_free_path_1e-16_ohm_m2": 24.3, "lowest_plasma_frequency_eV": 2.17, "highest_plasma_frequency_eV": 4.56, "resistivity_times_mean_free_path_along_best_axis_1e-16_ohm_m2": 15.4, "resistivity_times_mean_free_path_along_worst_axis_1e-16_ohm_m2": 55.6}, "structure": {"cell": {"a": 17.855, "b": 4.476, "c": 9.363, "beta": 121.14}, "sites": [["Ba", "2a", 0, 0, 0], ["Ba", "4i", 0.2814, 0, 0.291], ["Au", "2c", 0, 0, 0.5], ["Au", "4i", 0.3665, 0, 0.7262], ["Zn", "4i", 0.1109, 0, 0.4011], ["Zn", "4i", 0.1147, 0, 0.8206], ["Zn", "4i", 0.3579, 0, 0.0133], ["Zn", "4i", 0.4953, 0, 0.3287]], "relaxed_in": "r²SCAN", "starting_structure": "a calculated one from the Alexandria database"}, "ground_state": {"method": "r²SCAN", "program": "dft", "energy_above_hull_meV_per_atom": 83, "magnetic_order": "none"}, "notes_on_the_results": {"notes": ["The plasma frequency is 4.56 eV along b, 3.40 at 3° from c and 2.17 at 3° from the normal to the bc plane, with a root mean square of 3.51. On their own k-mesh, these sums have 0.35 states per eV and atom at the Fermi level.", "The resistivity times λ is 15.4 × 10⁻¹⁶ Ω m² along b, 24.5 at 3° from c and 55.6 at 3° from the normal to the bc plane, with a harmonic mean of 24.3."]}, "run_times": {"this_property": ["r²SCAN single point with band energies, 8 runs (14 atoms, 135 k-points): from 18 s (bands at 64 k-points) to 77 s (bands at 320 k-points) on 16 vCPUs (Intel Xeon), summing to 8.0 min.", "BoltzTraP2, band interpolation and Boltzmann transport, 4 runs (14 atoms, 8 bands): from 2 s (64 irreducible k-points) to 10 s (1,412 irreducible k-points) on 4 vCPUs (AMD EPYC), summing to 19 s.", "Together these used 2.1 vCPU-hours."]}}